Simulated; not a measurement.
{"formula": "Hf2ZrNiRh2Al3", "space_group": "Amm2", "property": "electric field gradients and quadrupole couplings", "method": {"name": "r²SCAN", "program": "our DFT code", "known_error": "In our tests on 74 crystals, 83 quadrupole couplings of various elements lay typically 10% from the measured ones, and within 25% four times in five, though small ones can be far off."}, "notes": ["The gradients are for atoms at rest. Vzz is the tensor's principal value of largest size. A coupling is the size of eQVzz/h, for the isotope's tabulated quadrupole moment Q (Stone, IAEA, INDC(NDS)-0833, 2021). A site's number counts its element's sites in the structure's order.", "Spin–orbit coupling is left out, which can move the gradients at and beside Hf. In our tests it moved some heavy elements' by next to nothing, and Bi's in Bi₂Se₃ by over half.", "The gradient at Ni is less sure than the known error says. In our repeats of gradients over 0.3 × 10²¹ V/m² that passed our other checks, our DFT code's and VASP's sizes differed by over a quarter at 17 of 48 sites of Ni and 12 of 44 of Ir, against 4% of all others."], "caution": "Some of these results are doubtful; see the notes after them.", "values": {"sites": {"Hf": {"Vzz_1e21_V_per_m2": 12.7, "asymmetry": 0.25, "isotope": "177Hf", "quadrupole_coupling_size_MHz": 1034, "highest_NQR_line_MHz": 220}, "Zr": {"Vzz_1e21_V_per_m2": 4.87, "asymmetry": 0.44, "isotope": "91Zr", "quadrupole_coupling_size_MHz": 20.7, "highest_NQR_line_MHz": 6.0}, "Ni": {"Vzz_1e21_V_per_m2": 2.88, "asymmetry": 0.19, "isotope": "61Ni", "quadrupole_coupling_size_MHz": 11.3, "highest_NQR_line_MHz": 5.67}, "Rh": {"Vzz_1e21_V_per_m2": 17.0, "asymmetry": 0.03}, "Al1": {"Vzz_1e21_V_per_m2": 0.83, "asymmetry": 0.44, "Vzz_axis": "along a", "isotope": "27Al", "quadrupole_coupling_size_MHz": 2.96, "highest_NQR_line_MHz": 0.857}, "Al2": {"Vzz_1e21_V_per_m2": 0.96, "asymmetry": 0.74, "Vzz_axis": "along a", "isotope": "27Al", "quadrupole_coupling_size_MHz": 3.41, "highest_NQR_line_MHz": 0.941}}}, "structure": {"cell": {"a": 3.425, "b": 12.27, "c": 7.055}, "sites": [["Hf", "4d", 0, 0.2022, 0], ["Zr", "2a", 0, 0, 0.3927], ["Ni", "2a", 0, 0, 0.7995], ["Rh", "4e", 0.5, 0.1679, 0.2975], ["Al", "2b", 0.5, 0, 0.0438], ["Al", "4e", 0.5, 0.1234, 0.6757]], "relaxed_in": "r²SCAN", "starting_structure": "a calculated one from the Open Quantum Materials Database"}, "ground_state": {"method": "r²SCAN", "program": "our DFT code", "energy_above_hull_meV_per_atom": 1, "magnetic_order": "none"}, "notes_on_the_results": {"notes": ["By Löwdin's projections, Al1's p orbital along the axis of Vzz holds 0.80 electrons, and the two across it 0.85 each on average; Al2's p orbital along the axis of Vzz holds 0.80 electrons, and the two across it 0.85 each on average. These counts move charge from anions to cations, so they compare only between sites with like neighbours, and to about 0.03 electron. So small an imbalance says little about the gradient.", "At Hf, Zr, Ni and Rh, a coarser mesh of k-points may change the gradient by up to a quarter, or by 0.04 × 10²¹ V/m² where it is small."]}, "run_times": {"this_property": ["Our DFT code, r²SCAN single point with electric field gradients, 2 runs (9 atoms): 39 s (1,344 k-points) and 45 s (2,688 k-points) on 16 vCPUs (Intel Xeon).", "Our DFT code, r²SCAN single point (9 atoms, 600 k-points): 71 s on 4 vCPUs (Intel Xeon).", "Together these used 27 vCPU-minutes."]}}